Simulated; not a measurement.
{"material": "La₅Si₃ on BeTe(001)", "family": "metallic compounds on III–V and II–VI semiconductors", "design": {"semiconductor": "BeTe", "face": "(001)", "contact": "La5Si3"}, "name": "La₅Si₃ on BeTe(001)", "semiconductor": "BeTe", "semiconductor_face": "(001)", "contact": "La5Si3", "contact_structure": "relaxed from COD 1531377", "contact_space_group": "I4/mcm", "spin": "none, so any magnetic order is left out", "terminating_element": null, "segregated_element": null, "method": "Periodic cells of alternating semiconductor and contact, each with two interfaces and its own orientation of the contact, which takes the strain. The learned potential PET-MAD chose each cell's endings and arrangement. Our DFT code then relaxed all but the semiconductor's middle in r²SCAN (PAW, 480 eV). A barrier joins r²SCAN's Fermi level to the bulk's HSE06 band edges through the electrostatic potential in that middle, with spin–orbit coupling in the valence edge. It and the interface energy are means of the cell's two interfaces. The interface energy is against the bulk semiconductor and the strained contact, whose strain energy is the learned potential's, at the chemical potentials given, which are in the middle of any range that is left free, and against the pure element for any added atoms. That with no reservoir has each cell at the potentials that favour it least, of those that the two crystals allow. A relaxation has settled once its forces are under 0.12 eV/Å and the next step promises under 0.03 eV, or once they are under 0.35 eV/Å and two steps have gained under 0.03 eV.", "check_against_measurements": {"summary": "This method failed its comparison with measurements on such contacts. Against 47 published barriers of cleanly laid contacts on III–V crystals, nearly all pure metals and two on an antimony-covered face, it was 0.30 eV off (root mean square), and 0.19 eV too low on average. The difference between two contacts on one crystal was 0.22 eV off, which is worse than the 0.17 eV of predicting none, though the difference between two semiconductors under one metal did beat that. These compounds, the ordered alloys and interface energies are unchecked. So these values are this method's, and aren't known to be a real contact's.", "properties": {}}, "notes": ["every interface is clean and at 0 K; the search lets the outer 3 to 4 Å of each crystal mix, which for a reactive metal can take up most or all of the contact, as that may be only 11 Å thick", "the search is short and can miss the lowest arrangement, and the barriers have no image lowering or band bending", "the k-mesh is shifted to leave out the zone's centre, so states at a band's very edge aren't sampled; a negative barrier means that the Fermi level lies in the band, and its size is rough", "VASP supplied the band edges' small steps from the k-mesh to the true extrema, and the spin–orbit shift", "the comparison with measurements above has no II–VI crystal; in a separate one, electron barriers on ZnS, ZnTe and CdTe were nearly 0.4 eV too low"], "caution": "Some of these results are doubtful; see the notes after them.", "electron_barrier_eV": 0.92, "hole_barrier_eV": 1.49, "hse06_band_gap_eV": 2.41, "interface_energy_J_per_m2": -1.4, "interface_energy_with_no_reservoir_J_per_m2": -0.84, "values_are": "means over the cells", "cells_without_a_result": 0, "barrier_standard_error_eV": 0.1, "barrier_standard_error_is": "from the 0.14 eV by which such a contact's cells usually scatter", "chemical_potentials_against_the_elements_eV": {"Be": -0.47, "Te": -0.47, "La": -0.54, "Si": -0.9}, "cells": [{"contact_face": "(101)", "contact_strains_percent": [-0.1, -0.7], "area_angstrom2": 64.1, "formula": "Be32La23Si12Te40", "electron_barrier_eV": 0.91, "hole_barrier_eV": 1.5, "interface_energy_J_per_m2": -1.51, "rough_electron_barriers_at_the_semiconductors_upper_and_lower_faces_from_the_field_in_its_middle_eV": [0.97, 0.84], "k_mesh": [4, 4, 1], "largest_force_eV_per_angstrom": 0.091, "relaxation_settled": true, "thickest_mixed_layer_angstrom": 3.0, "contact_atoms": 35, "contact_atoms_over_3.6_angstrom_from_the_semiconductors": 19, "structure_from_the_learned_potential": {"lattice_angstrom": [[-8.005, 0.0, 0.0], [-4.002, -8.005, 0.0], [-0.0, -4.33, 43.163]], "species": ["Si", "La", "Si", "La", "Si", "Te", "Te", "La", "La", "La", "Te", "Te", "Te", "Te", "Be", "Be", "Be", "Be", "Te", "Te", "Te", "Te", "Be", "Be", "Be", "Be", "Te", "Te", "Te", "Te", "Be", "Be", "Be", "Be", "Te", "Te", "Te", "Te", "Be", "Be", "Be", "Be", "Te", "Te", "Te", "Te", "Be", "Be", "Be", "Be", "Te", "Te", "Te", "Te", "Be", "Be", "Be", "Be", "Te", "Te", "Te", "Te", "Be", "Be", "Be", "Be", "Te", "Te", "Te", "Te", "Be", "Be", "Be", "Be", "Te", "Te", "Te", "Te", "La", "La", "La", "Te", "Te", "Si", "La", "La", "Si", "Si", "La", "La", "La", "Si", "La", "Si", "La", "Si", "La", "La", "La", "Si", "La", "Si", "La", "Si", "La", "La", "La"], "cartesian_positions_angstrom": [[-1.652, -2.418, -17.578], [-7.158, -7.775, -16.607], [-4.985, -5.43, -16.691], [-7.327, -3.77, -15.703], [-5.218, -1.659, -15.446], [-9.519, -6.088, -15.278], [-0.894, -1.119, -14.724], [-3.394, -3.642, -14.439], [-6.084, -0.227, -12.952], [-6.028, -7.996, -12.135], [-3.926, -5.819, -11.482], [-8.097, -5.835, -11.439], [-4.052, -2.202, -11.344], [-7.961, -2.208, -11.236], [-6.049, -5.864, -9.955], [-10.004, -5.975, -9.933], [-6.028, -2.023, -9.815], [-1.984, -2.102, -9.833], [-5.999, -7.97, -8.587], [-9.995, -7.98, -8.529], [-5.989, -4.006, -8.434], [-2.01, -4.045, -8.436], [-3.986, -7.996, -7.108], [-8.008, -7.984, -7.104], [-8.005, -4.01, -7.039], [-3.998, -4.017, -7.022], [-4.004, -6.025, -5.66], [-8.0, -6.014, -5.663], [-8.008, -1.988, -5.68], [-3.997, -1.984, -5.68], [-6.004, -2.001, -4.245], [-2.001, -2.001, -4.245], [-6.004, -6.004, -4.245], [-10.006, -6.004, -4.245], [-6.004, 0.0, -2.83], [-2.001, 0.0, -2.83], [-6.004, -4.002, -2.83], [-10.006, -4.002, -2.83], [-4.002, -4.002, -1.415], [-8.005, -4.002, -1.415], [0.0, 0.0, -1.415], [-4.002, 0.0, -1.415], [-4.002, -2.001, 0.0], [-8.005, -2.001, 0.0], [-4.002, -6.004, 0.0], [-8.005, -6.004, 0.0], [-10.006, -6.004, 1.415], [-6.004, -6.004, 1.415], [-6.004, -2.001, 1.415], [-2.001, -2.001, 1.415], [-10.006, -4.002, 2.83], [-6.004, -4.002, 2.83], [-6.004, 0.0, 2.83], [-2.001, 0.0, 2.83], [-8.005, -8.005, 4.245], [-4.002, -8.005, 4.245], [-4.002, -4.002, 4.245], [-8.005, -4.002, 4.245], [-8.01, -6.008, 5.69], [-3.998, -6.011, 5.694], [-4.012, -1.996, 5.644], [-7.996, -1.998, 5.646], [-2.003, -2.011, 7.004], [-6.005, -1.994, 7.05], [-6.01, -5.995, 7.095], [-10.003, -6.005, 7.12], [-2.003, -0.062, 8.463], [-2.01, -3.951, 8.467], [-6.005, -3.947, 8.486], [-6.005, -0.05, 8.563], [-8.03, -3.916, 9.845], [-3.988, -3.964, 9.867], [-3.934, -0.109, 9.895], [-0.074, -0.042, 9.91], [-7.968, -5.986, 11.117], [-4.065, -5.968, 11.199], [-8.112, -2.024, 11.507], [-3.937, -2.12, 11.584], [-9.948, -7.821, 12.531], [-6.198, -4.322, 12.998], [-1.915, -1.782, 14.415], [-4.268, -6.942, 14.623], [-7.958, -7.411, 15.153], [-7.961, -3.756, 15.412], [-6.13, -1.55, 16.088], [-10.152, -5.608, 16.65], [-4.596, -7.993, 17.022], [-3.823, -3.2, 17.36], [-6.109, -5.274, 17.407], [-8.759, -2.85, 18.162], [-7.321, -8.322, 18.369], [-5.581, -2.462, 18.93], [-11.134, -7.764, 19.523], [-8.667, -5.769, 19.694], [-3.278, -3.98, 20.383], [-1.589, -1.339, 20.822], [-7.252, -3.443, 21.372], [-4.665, -1.198, 21.786], [-6.188, -6.444, 21.789], [-7.827, -0.531, 22.365], [-10.078, -5.885, 22.726], [-4.723, -4.036, 23.413], [-2.17, -2.068, 23.801], [-7.767, -7.44, 24.329], [-6.222, -1.537, 24.86], [-4.673, -6.92, 24.984], [-7.271, -4.559, 25.739]]}, "structure_relaxed_in_r2scan": {"lattice_angstrom": [[-8.005, 0.0, 0.0], [-4.002, -8.005, 0.0], [-0.094, -4.336, 43.335]], "species": ["Si", "La", "Si", "La", "Si", "Te", "Te", "La", "La", "La", "Te", "Te", "Te", "Te", "Be", "Be", "Be", "Be", "Te", "Te", "Te", "Te", "Be", "Be", "Be", "Be", "Te", "Te", "Te", "Te", "Be", "Be", "Be", "Be", "Te", "Te", "Te", "Te", "Be", "Be", "Be", "Be", "Te", "Te", "Te", "Te", "Be", "Be", "Be", "Be", "Te", "Te", "Te", "Te", "Be", "Be", "Be", "Be", "Te", "Te", "Te", "Te", "Be", "Be", "Be", "Be", "Te", "Te", "Te", "Te", "Be", "Be", "Be", "Be", "Te", "Te", "Te", "Te", "La", "La", "La", "Te", "Te", "Si", "La", "La", "Si", "Si", "La", "La", "La", "Si", "La", "Si", "La", "Si", "La", "La", "La", "Si", "La", "Si", "La", "Si", "La", "La", "La"], "cartesian_positions_angstrom": [[-1.585, -2.374, -17.656], [-7.04, -7.771, -16.727], [-4.817, -5.46, -16.689], [-7.225, -3.802, -15.858], [-5.138, -1.624, -15.461], [-9.382, -6.08, -15.29], [-0.785, -1.154, -14.812], [-3.333, -3.647, -14.521], [-6.086, -0.242, -13.026], [-6.073, -8.003, -12.324], [-3.971, -5.864, -11.464], [-8.111, -5.858, -11.397], [-4.056, -2.183, -11.326], [-8.009, -2.167, -11.227], [-6.064, -5.901, -9.955], [-10.036, -5.988, -9.923], [-6.049, -2.012, -9.824], [-2.01, -2.069, -9.831], [-6.023, -7.973, -8.542], [-10.016, -7.984, -8.496], [-6.012, -4.01, -8.447], [-2.032, -4.034, -8.441], [-4.012, -8.001, -7.095], [-8.018, -7.986, -7.09], [-8.022, -4.012, -7.052], [-4.016, -4.015, -7.036], [-4.01, -6.018, -5.652], [-8.006, -6.008, -5.652], [-8.013, -1.994, -5.669], [-4.004, -1.989, -5.667], [-6.004, -2.001, -4.245], [-2.001, -2.001, -4.245], [-6.004, -6.004, -4.245], [-10.006, -6.004, -4.245], [-6.004, 0.0, -2.83], [-2.001, 0.0, -2.83], [-6.004, -4.002, -2.83], [-10.006, -4.002, -2.83], [-4.002, -4.002, -1.415], [-8.005, -4.002, -1.415], [0.0, 0.0, -1.415], [-4.002, 0.0, -1.415], [-4.002, -2.001, 0.0], [-8.005, -2.001, 0.0], [-4.002, -6.004, 0.0], [-8.005, -6.004, 0.0], [-10.006, -6.004, 1.415], [-6.004, -6.004, 1.415], [-6.004, -2.001, 1.415], [-2.001, -2.001, 1.415], [-10.006, -4.002, 2.83], [-6.004, -4.002, 2.83], [-6.004, 0.0, 2.83], [-2.001, 0.0, 2.83], [-8.005, -8.005, 4.245], [-4.002, -8.005, 4.245], [-4.002, -4.002, 4.245], [-8.005, -4.002, 4.245], [-8.008, -6.005, 5.671], [-4.0, -6.008, 5.677], [-4.01, -1.997, 5.633], [-7.995, -1.994, 5.634], [-2.0, -2.0, 7.009], [-6.002, -1.992, 7.05], [-6.009, -5.992, 7.09], [-10.002, -6.007, 7.103], [-2.006, -0.046, 8.453], [-2.0, -3.951, 8.437], [-6.005, -3.953, 8.469], [-5.994, -0.037, 8.523], [-8.033, -3.928, 9.85], [-3.972, -3.945, 9.848], [-3.931, -0.07, 9.911], [-0.062, -0.034, 9.885], [-7.985, -5.969, 11.158], [-4.056, -5.951, 11.141], [-8.1, -2.017, 11.457], [-3.942, -2.086, 11.537], [-9.999, -7.828, 12.583], [-6.149, -4.286, 13.064], [-1.868, -1.805, 14.444], [-4.284, -6.897, 14.618], [-7.968, -7.432, 15.146], [-7.93, -3.796, 15.385], [-6.131, -1.546, 16.115], [-10.167, -5.597, 16.675], [-4.594, -8.02, 17.024], [-3.823, -3.163, 17.366], [-6.096, -5.265, 17.352], [-8.804, -2.865, 18.11], [-7.319, -8.332, 18.446], [-5.596, -2.464, 18.978], [-11.173, -7.816, 19.555], [-8.692, -5.795, 19.708], [-3.277, -3.976, 20.391], [-1.57, -1.368, 20.879], [-7.284, -3.452, 21.389], [-4.661, -1.319, 21.838], [-6.173, -6.467, 21.89], [-7.816, -0.549, 22.462], [-10.086, -5.929, 22.804], [-4.697, -4.039, 23.531], [-2.135, -2.027, 23.919], [-7.789, -7.449, 24.38], [-6.204, -1.512, 24.964], [-4.698, -6.925, 25.145], [-7.252, -4.575, 25.827]]}}, {"contact_face": "(001)", "contact_strains_percent": [-0.7, -0.7], "area_angstrom2": 64.1, "formula": "Be32La23Si13Te38", "electron_barrier_eV": 0.93, "hole_barrier_eV": 1.48, "interface_energy_J_per_m2": -1.28, "rough_electron_barriers_at_the_semiconductors_upper_and_lower_faces_from_the_field_in_its_middle_eV": [0.82, 1.03], "k_mesh": [4, 4, 1], "largest_force_eV_per_angstrom": 0.076, "relaxation_settled": true, "thickest_mixed_layer_angstrom": 1.9, "contact_atoms": 36, "contact_atoms_over_3.6_angstrom_from_the_semiconductors": 15, "structure_from_the_learned_potential": {"lattice_angstrom": [[8.005, 0.0, 0.0], [0.0, 8.005, 0.0], [0.611, -1.614, 41.583]], "species": ["La", "Te", "Si", "Si", "Si", "Si", "La", "La", "La", "La", "Te", "Te", "Te", "Te", "Be", "Be", "Be", "Be", "Te", "Te", "Te", "Te", "Be", "Be", "Be", "Be", "Te", "Te", "Te", "Te", "Be", "Be", "Be", "Be", "Te", "Te", "Te", "Te", "Be", "Be", "Be", "Be", "Te", "Te", "Te", "Te", "Be", "Be", "Be", "Be", "Te", "Te", "Te", "Te", "Be", "Be", "Be", "Be", "Te", "Te", "Te", "Te", "Be", "Be", "Be", "Be", "Te", "Te", "Te", "Te", "Be", "Be", "Be", "Be", "Te", "Te", "Te", "Te", "La", "La", "La", "La", "Si", "Te", "Si", "Si", "La", "La", "La", "La", "La", "La", "Si", "Si", "Si", "Si", "La", "La", "La", "La", "Si", "Si", "La", "La", "La", "La"], "cartesian_positions_angstrom": [[8.001, 2.005, -15.782], [3.997, 5.999, -15.362], [0.577, 7.024, -15.388], [5.022, 1.423, -15.384], [7.424, 4.981, -15.385], [2.978, 2.576, -15.381], [5.437, 3.67, -13.421], [1.639, 4.55, -13.404], [2.564, 0.335, -13.416], [6.361, 7.459, -13.405], [8.009, 2.001, -11.755], [4.005, 6.0, -11.4], [4.004, 2.002, -11.196], [8.007, 6.006, -11.173], [6.07, 2.003, -9.928], [1.94, 1.999, -9.926], [5.972, 6.003, -9.838], [2.039, 6.005, -9.84], [6.028, 3.977, -8.498], [6.023, 0.02, -8.499], [1.988, 3.983, -8.501], [1.983, 0.025, -8.499], [4.004, 3.973, -7.08], [4.004, 0.031, -7.08], [8.008, 4.007, -7.053], [8.006, 8.001, -7.053], [4.004, 6.004, -5.699], [4.004, 2.001, -5.659], [0.001, 6.003, -5.663], [0.001, 2.001, -5.665], [6.004, 2.001, -4.245], [6.004, 6.004, -4.245], [2.001, 2.001, -4.245], [2.001, 6.004, -4.245], [6.004, 4.002, -2.83], [6.004, 8.005, -2.83], [2.001, 4.002, -2.83], [2.001, 8.005, -2.83], [0.0, 0.0, -1.415], [0.0, 4.002, -1.415], [4.002, 0.0, -1.415], [4.002, 4.002, -1.415], [0.0, 2.001, 0.0], [0.0, 6.004, 0.0], [4.002, 2.001, 0.0], [4.002, 6.004, 0.0], [2.001, 6.004, 1.415], [2.001, 2.001, 1.415], [6.004, 6.004, 1.415], [6.004, 2.001, 1.415], [2.001, 8.005, 2.83], [2.001, 4.002, 2.83], [6.004, 8.005, 2.83], [6.004, 4.002, 2.83], [4.002, 4.002, 4.245], [4.002, 0.0, 4.245], [8.005, 4.002, 4.245], [8.005, 0.0, 4.245], [4.004, 6.004, 5.688], [4.004, 2.001, 5.662], [-0.004, 6.0, 5.685], [-0.004, 2.0, 5.658], [1.997, 2.001, 7.031], [6.004, 2.0, 7.044], [1.998, 6.007, 7.079], [6.004, 6.002, 7.091], [1.997, 3.971, 8.483], [1.988, 0.033, 8.486], [6.009, 0.028, 8.501], [6.007, 3.967, 8.507], [3.988, 0.02, 9.844], [3.988, 3.958, 9.858], [0.011, 3.972, 9.88], [8.007, 0.063, 9.897], [3.97, 5.983, 11.238], [0.029, 6.028, 11.28], [3.99, 1.922, 11.489], [0.04, 2.054, 11.504], [5.869, 4.142, 13.012], [1.965, 7.847, 13.227], [6.089, 7.931, 13.142], [2.201, 4.032, 13.331], [4.05, 6.362, 14.753], [7.945, 5.436, 14.87], [4.332, 4.229, 15.747], [0.563, 0.639, 15.835], [3.222, 1.652, 16.749], [7.143, 2.981, 16.881], [6.058, 6.926, 16.974], [2.084, 5.917, 17.052], [4.6, 4.349, 19.058], [0.588, 0.437, 19.198], [3.724, 7.526, 19.091], [1.49, 3.484, 19.012], [7.71, 5.277, 19.089], [5.498, 1.287, 19.027], [2.028, 5.812, 21.16], [6.035, 6.983, 21.16], [7.199, 2.954, 21.143], [3.174, 1.817, 21.137], [4.615, 4.386, 22.308], [0.609, 0.389, 22.628], [5.953, 1.984, 24.115], [7.014, 5.733, 24.12], [3.261, 6.801, 24.114], [2.207, 3.048, 24.119]]}, "structure_relaxed_in_r2scan": {"lattice_angstrom": [[8.005, 0.0, 0.0], [0.0, 8.005, 0.0], [0.606, -1.608, 41.637]], "species": ["La", "Te", "Si", "Si", "Si", "Si", "La", "La", "La", "La", "Te", "Te", "Te", "Te", "Be", "Be", "Be", "Be", "Te", "Te", "Te", "Te", "Be", "Be", "Be", "Be", "Te", "Te", "Te", "Te", "Be", "Be", "Be", "Be", "Te", "Te", "Te", "Te", "Be", "Be", "Be", "Be", "Te", "Te", "Te", "Te", "Be", "Be", "Be", "Be", "Te", "Te", "Te", "Te", "Be", "Be", "Be", "Be", "Te", "Te", "Te", "Te", "Be", "Be", "Be", "Be", "Te", "Te", "Te", "Te", "Be", "Be", "Be", "Be", "Te", "Te", "Te", "Te", "La", "La", "La", "La", "Si", "Te", "Si", "Si", "La", "La", "La", "La", "La", "La", "Si", "Si", "Si", "Si", "La", "La", "La", "La", "Si", "Si", "La", "La", "La", "La"], "cartesian_positions_angstrom": [[8.0, 2.007, -15.828], [4.0, 6.003, -15.361], [0.606, 7.015, -15.423], [5.025, 1.406, -15.386], [7.389, 4.999, -15.423], [2.975, 2.596, -15.394], [5.422, 3.688, -13.466], [1.633, 4.546, -13.473], [2.581, 0.319, -13.467], [6.367, 7.467, -13.469], [8.006, 2.002, -11.675], [4.002, 6.003, -11.371], [4.005, 1.999, -11.189], [8.004, 6.003, -11.182], [6.072, 1.99, -9.953], [1.936, 2.011, -9.954], [5.983, 5.991, -9.856], [2.022, 6.015, -9.856], [6.02, 3.974, -8.484], [6.022, 0.013, -8.484], [1.984, 3.989, -8.485], [1.986, 0.027, -8.484], [4.002, 3.973, -7.088], [4.004, 0.028, -7.088], [8.005, 4.008, -7.063], [8.006, 7.998, -7.063], [4.003, 6.003, -5.679], [4.003, 2.001, -5.645], [0.0, 6.003, -5.645], [0.0, 2.001, -5.649], [6.004, 2.001, -4.245], [6.004, 6.004, -4.245], [2.001, 2.001, -4.245], [2.001, 6.004, -4.245], [6.004, 4.002, -2.83], [6.004, 8.005, -2.83], [2.001, 4.002, -2.83], [2.001, 8.005, -2.83], [0.0, 0.0, -1.415], [0.0, 4.002, -1.415], [4.002, 0.0, -1.415], [4.002, 4.002, -1.415], [0.0, 2.001, 0.0], [0.0, 6.004, 0.0], [4.002, 2.001, 0.0], [4.002, 6.004, 0.0], [2.001, 6.004, 1.415], [2.001, 2.001, 1.415], [6.004, 6.004, 1.415], [6.004, 2.001, 1.415], [2.001, 8.005, 2.83], [2.001, 4.002, 2.83], [6.004, 8.005, 2.83], [6.004, 4.002, 2.83], [4.002, 4.002, 4.245], [4.002, 0.0, 4.245], [8.005, 4.002, 4.245], [8.005, 0.0, 4.245], [4.005, 6.004, 5.665], [4.004, 2.004, 5.641], [0.002, 6.0, 5.665], [-0.0, 2.001, 5.638], [2.0, 2.006, 7.042], [6.006, 2.003, 7.046], [2.005, 6.001, 7.087], [6.006, 6.0, 7.088], [2.004, 3.974, 8.478], [1.995, 0.032, 8.463], [6.012, 0.028, 8.47], [6.012, 3.972, 8.479], [4.001, 0.003, 9.845], [4.006, 3.947, 9.879], [0.008, 3.987, 9.898], [8.009, 0.076, 9.89], [3.996, 5.983, 11.204], [0.031, 6.055, 11.246], [4.026, 1.91, 11.454], [0.056, 2.064, 11.443], [5.892, 4.149, 13.06], [1.994, 7.838, 13.252], [6.133, 7.956, 13.25], [2.254, 4.059, 13.355], [4.071, 6.315, 14.709], [7.972, 5.472, 14.862], [4.36, 4.196, 15.754], [0.468, 0.634, 15.806], [3.14, 1.649, 16.861], [7.131, 3.015, 16.932], [6.05, 6.94, 17.006], [2.099, 5.878, 17.091], [4.593, 4.354, 19.061], [0.582, 0.393, 19.141], [3.702, 7.52, 19.137], [1.482, 3.468, 19.047], [7.669, 5.273, 19.114], [5.484, 1.306, 19.062], [1.991, 5.812, 21.152], [6.012, 6.973, 21.173], [7.181, 2.972, 21.166], [3.168, 1.817, 21.177], [4.594, 4.395, 22.357], [0.603, 0.386, 22.67], [6.006, 1.991, 24.174], [6.995, 5.802, 24.172], [3.21, 6.792, 24.172], [2.212, 2.985, 24.177]]}}], "notes_on_the_results": {"notes": ["in cells 1 and 2 the two interfaces together are rich in the semiconductor's anions, as the search could choose among a face's endings and add atoms; a real contact with fewer to draw on could have another barrier", "in all of its cells the two crystals have mixed, so the interface isn't abrupt: the barrier there is that of the mixed layer found, and not of the contact's own crystal and face, and the interface energy includes the heat of that reaction, as far as this thin cell and short search let it go", "the search could add or remove atoms at the chemical potentials given, as if from a reservoir, and the interface energy includes what that gained; had the two crystals been their only source, with pure elements left over, the same cells would give −0.84 J/m², or less if those elements reacted in turn"]}, "run_times": ["structure search with the learned potential PET-MAD, 2 runs (106 to 107 atoms): 494 to 502 s each on 16 vCPUs (AMD EPYC).", "r²SCAN relaxation in our DFT code, 2 runs (106 to 107 atoms): 110 to 149 s each on 16 vCPUs (Intel Xeon).", "r²SCAN single point in our DFT code (107 atoms): 721 s on 16 vCPUs (Intel Xeon).", "r²SCAN single point in our DFT code (106 atoms): 154 s on 16 vCPUs (AMD EPYC)."]}